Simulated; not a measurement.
{"formula": "Ba3Ag3In8", "space_group": "C2/m", "property": "plasma frequency and Fermi velocity", "method": {"name": "r²SCAN", "program": "The DFT code and BoltzTraP2 26.3.1", "known_error": "In our tests on 28 metals, its plasma frequencies missed the measured ones by 13% in the median and were mostly too high, most of all in the magnets Fe and FeSn, at 1.7 and 2.6 times the measured."}, "notes": ["BoltzTraP2 interpolated the bands from 8938 irreducible k-points. The sums over the Fermi surface are at 300 K, without spin–orbit coupling. The plasma frequency is Drude's, unscreened. All electrons are taken to have one mean free path λ, which isn't calculated. Correlations that make electrons heavier are left out."], "structure": {"cell": {"a": 18.057, "b": 5.073, "c": 10.245, "beta": 124.09}, "sites": [["Ba", "2a", 0, 0, 0], ["Ba", "4i", 0.2878, 0, 0.2863], ["Ag", "2c", 0, 0, 0.5], ["Ag", "4i", 0.3484, 0, 0.9965], ["In", "4i", 0.1412, 0, 0.4327], ["In", "4i", 0.1427, 0, 0.8582], ["In", "4i", 0.3464, 0, 0.7156], ["In", "4i", 0.4961, 0, 0.3242]], "relaxed_in": "r²SCAN", "starting_structure": "a calculated one from the Alexandria database"}, "values": {"plasma_frequency_eV": 3.2, "rms_fermi_velocity_1e5_m_per_s": 4.77, "resistivity_times_mean_free_path_1e-16_ohm_m2": 25.3, "lowest_plasma_frequency_eV": 2.81, "highest_plasma_frequency_eV": 3.78, "resistivity_times_mean_free_path_along_best_axis_1e-16_ohm_m2": 19.2, "resistivity_times_mean_free_path_along_worst_axis_1e-16_ohm_m2": 31.7}, "ground_state": {"method": "r²SCAN", "program": "dft", "energy_above_hull_meV_per_atom": 79, "magnetic_order": "none"}, "notes_on_the_results": {"notes": ["The plasma frequency is 3.78 eV along b, 2.91 at 13° from the normal to the bc plane and 2.81 at 13° from c, with a root mean square of 3.20. On their own k-mesh, these sums have 0.48 states per eV and atom at the Fermi level.", "The resistivity times λ is 19.2 × 10⁻¹⁶ Ω m² along b, 28.7 at 13° from a and 31.7 at 13° from the normal to the ab plane, with a harmonic mean of 25.3.", "The remaining notes are on the crystal's structure and ground state.", "Another structure of this formula, one from Alexandria in space group Immm, lies 24 meV per atom below the crystal."]}, "run_times": {"this_property": ["r²SCAN single point with band energies, 19 runs (14 atoms, 135 k-points): from 26 s (bands at 320 k-points) to 3.2 min (bands at 1,277 k-points) on 16 vCPUs, summing to 34 min.", "BoltzTraP2, band interpolation and Boltzmann transport, 5 runs (14 atoms, 6 bands): from 3 s (64 irreducible k-points) to 49 s (2,984 irreducible k-points) on 4 vCPUs (Intel Xeon), summing to 71 s.", "BoltzTraP2, band interpolation and Boltzmann transport (14 atoms, 6 bands, 8,938 irreducible k-points): 3.8 min on 32 vCPUs (AMD EPYC).", "Together these used 11 vCPU-hours."]}}